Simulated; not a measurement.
{"film": "NiAl", "face": "NiAl(100)", "precursor": "Ni(tmeda)Cl2", "co_reactants": ["Al(C2H5)3"], "abbreviations": {"tmeda": "tetramethylethylenediamine, C6H16N2"}, "about": "A calculated cycle of thermal atomic layer deposition (ALD), in growth on one face of the film itself, so it says nothing of nucleation on another material. Its values are calculated, and use a measurement only where they say so. The precursor and the process may never have been tried, and volatility wasn't calculated. * marks an adsorbed species, (g) a gas and (s) a solid. Formulas show which atoms are joined, and no multiple bonds.", "caveat": "In rev-vdW-DF2's tests of this slab with Cl, CO and an adatom, a finer k-mesh than the energies' moved an energy of adsorption by up to 0.02 eV (1.4%), a wider cell (where the site was the same) by 0.007 eV (0.4%), and more held layers by 0.03 eV (1.9%), where the percentages are of those energies' mean size.", "series": ["Thermal ALD on NiAl(100) with Al(C2H5)3, in which the metal's precursor changes", "Thermal ALD on NiAl(100) from Ni(tmeda)Cl2, in which the co-reactant changes", "Thermal ALD from Ni(tmeda)Cl2 and Al(C2H5)3, in which the film or its face changes"], "conditions": "Ni(tmeda)Cl2 at 10 Pa for 2 s, then Al(C2H5)3 at 100 Pa for 10 s, each followed by 5 s in vacuum. Single Al(C2H5)3 units are in equilibrium with larger molecules, which are taken to land as such units with no barrier.", "method": {"slab": "The slab was cut from the crystal at rev-vdW-DF2's lattice (a = 2.881 Å), and is 8.6 Å thick, with its lowest 57% of atoms held and Al outermost. In rev-vdW-DF2 its surface energy is 26% above that of the lowest face that was tried, (110), at chemical potentials midway between those of the film's equilibria with its two neighbouring solids.", "dft": "Plane-wave PAW DFT in our DFT code. Each adsorbed fragment and each step was calculated alone on a slab about 11 to 14 Å wide. Learned potentials proposed poses and paths, and rev-vdW-DF2 gave the structures and the adsorbates' harmonic vibrations. r²SCAN+rVV10, optB88-vdW and RPBE are single points on those. optB88-vdW is close kin to rev-vdW-DF2, so their agreement shows little. RPBE has no dispersion, and can leave a molecule unbound on those structures, which acts as a false barrier to its landing, so its kinetics means little for bulky precursors.", "network": "The steps were listed by rule: the loss of each ligand, the scissions of small fragments, chosen transfers of H and of ligands, and the ways to volatile products. A step outside that list may be faster. A metal complex or silane that any of our cycles doses is taken only in the pose in which it lands, even where a step makes it on the face. Some have a form that is lower by 0.2 to about 2 eV, so such a step can be far too slow. A larger ligand breaks down only by the one or two routes that a rough search with the learned potential PET-MAD found easiest, and takes H in one order. That choice matters: for one Ru precursor, adding other cycles' carbon fragments cut the growth 7 to 600 times, and the precursor's own deposition thousands of times. The co-reactant by itself runs on all this cycle's steps, which depend on the precursor's ligands, so its own deposit, and whether growth counts as self-limited, can differ greatly between cycles on one face.", "rates": "Harmonic transition-state theory, on the adsorbates' own modes less a saddle's lowest, with those under 50 cm⁻¹ raised to that, and ideal gases with their full entropy. There's no tunnelling, and equivalent paths count once. Diffusion and a molecule's landing in its adsorbed state are assumed to have no barrier. An atom joins or leaves a solid, with no barrier, as a bare adatom. On a flat face a lone one usually lies well above the solid, so the last ligand may leave more easily at a real step or island. A metal atom can also do so with one of the face's O, as at a kink, and in a further run with one halogen. Either can give etching, which may or may not be real. Where DFT's layers of a compound film's own elements, or of Al or Zn, gather into islands, atoms also pass straight between those and the solids, which can speed etching as well as growth, though a step's values are a lone adatom's. Other atoms first have to leave theirs.", "simulation": "Our own mean-field rate equations, with 15 sites a nm² and nothing fitted to measurements, ran from the clean face for up to 100 cycles. Residues can go on building up for thousands, so even a growth that isn't marked as still changing may later fall, or stop. By-products never return, one with a metal, Si or B but no C or H leaves no faster than its vapour pressure in that functional allows (where it isn't also a reactant, and the calculated solids and 100 Pa of O2 can make it up; RPBE's is often many powers of ten above the others', and can give false etching), and the face keeps its structure. In a cycle, residues stay on top and block the face, and a solid that their chemical potentials favour is only noted. The precursor was also run by itself, on the steps that all its cycles on this face share, and once more with its metal's carbides, nitrides, oxides and phosphides free to grow and one atomic layer of the film within reach. Any carbon of its own can also become graphite, with no barrier, in a third such run, and in no other. In those three its own O, and its N except on a nitride, are crowded as its other fragments are. No other solid has a surface of its own, so the model can miss the growth of an oxide that ends a real window. The cycles ended sooner only where they repeated exactly, or were very slow to integrate. Any others are marked as still changing if their deposit varied by over 5% plus 0.005 atoms a nm² in the last 30, unless they swing. A swing's mean can depend on the time steps. The metal and each calculated compound of the film's two elements can grow, with no barrier to nucleation or to mixing, though a bare metal atom reaches a compound only through its pure solid, and one atomic layer of the earlier film can react in each cycle, or in the whole of a reactant's run by itself. Many windows rest on that depth. Bare foreign adatoms that are under 1e-20 a site name no solid, unless the face also holds islands of them, or bare carbon chains.", "crowding": "A fragment's binding weakens as in DFT's layers of it, or of one with the same two or more atoms other than H, and steeply beyond the densest, which a small cell can make too sharp for a large ligand. Any other, and NH3, is raised by the layer's spreading pressure times its van der Waals footprint, and if it's volatile by at most its binding. Any attraction in DFT's layers is left out, unless single atoms gather into islands. A gas with a calculated vapour pressure counts as volatile above 1e-4 Pa, a sharp switch that can itself start or stop the growth. Only this cycle's own layers lend their curves, so another cycle on this face may crowd the same fragment differently. A molecule that may lie on top of the layer takes almost no room, so one that evaporates slowly can pile up past a layer. A metal complex's saddle is raised as its reactants are, and any other by the mean of its two sides. There are no hydrogen bonds between unlike species, so NH3 and H2O are hindered too much. In 5678 of our rev-vdW-DF2 calculations of a fragment or a saddle in a layer of another, made after this rule was chosen, the mean rise was 0.52 eV, and 0.80 eV by this rule, whose mean error was 0.50 eV (77% of the rises' mean size). 40% of those layers were of O, CO, Cl or F, and 75% on pure metals. A full layer can jam, since a step's products need their whole size in it, which can give a false lack of growth. Growth can be very sensitive to those sizes: making one residue 7% smaller cut one cycle's a hundredfold, and giving fragments that differ only in H their own sizes, in place of one, moved some onsets by over 200 K, in several functionals alike. The model also assumes that H crowds only H, that bare metal atoms crowd only each other, that a co-reactant's own O, N, halogen, Si, B, Al or Zn species crowd only each other (but for O beside a halide or oxide precursor), and that all the rest crowd each other. In DFT's layers those groups do crowd each other. The assumption stands in for a real layer's defects and for reactions on top of it, so the groups' amounts can add up to more than a real face holds. One further run has a single group. Where a layer was calculated in two cells, and its lone fragment binds more strongly in the wider one than in the narrower, that gain is left out, as is any smaller repulsion."}, "checks_against_measurements": ["This model missed our pass mark against published processes (70% of each outcome right, and temperatures within 50 K, better than guessing their median and 75% in order). So did an earlier version, whose cases guided its changes. It ran at its own doses, on flat faces, and is fitted to no case, but wasn't built blind to any. Growth counted, self-limited or not, at any temperature that the paper tried, unless one foreign solid stayed favoured. The figures are rev-vdW-DF2's. Its new cases are too few for a pass. Of 6 processes that grew the metal, it grew it in 3, but all of those are just old cases with one more dose. In 6 that grew an oxide or a nitride, it grew no metal, but nothing else either. For 7 precursors, its temperatures of decomposition were a mean 219 K from the published ones (42% of the absolute temperature; +162 K with its sign), or 120 K (23%; +40 K) if their carbon can become graphite, against 85 K for guessing their median. Many of the published ones are only upper bounds, and one is disputed. On the old cases, which are no test of the changes, it grew the metal in 19 of the 24 that did (RPBE in 4, and rev-vdW-DF2 in 2 if every adsorbate crowds every other), and wrongly in 3 of the 11 that didn't. It was off by 78 K (16%; +58 K) in 18 lowest reported temperatures of growth, against 47 K for guessing, and by 267 K (50%; +255 K) in 8 of decomposition, or 126 K (24%; +37 K) with graphite, against 86 K. Temperatures outside 50 to 650 °C count as those ends, and without graphite 9 of the 15 precursors didn't decompose below 650 °C. Most of the processes that grew the metal burn the ligands of Ru, Rh or Ir, and none confirms the model's growth from a chloride, or of a silicide or an aluminide.", "The model also missed our pass mark on published processes for Co, Cu, Ni, Pt, W and four nitrides, with no silicide or aluminide among them. They were listed beforehand, but the model was then changed after runs on closely related cycles, and a few weren't calculated. In rev-vdW-DF2 it grew the metal in 13 of 15 that did (7 if every adsorbate crowds every other, and 4 in RPBE), though two of those were only a Cu precursor's own decomposition. The count stayed at 13 until more of nitrogen's steps were added, which made it 14, but that came after these results had been seen, so the gain is no test. It grew the metal in just 2 of 12 more that had been set aside as poorer tests. It grew a conducting nitride in 2 of 10 that did, and only from 450 °C. Of 28 that gave an oxide, another nitride or nothing, it wrongly grew the conductor in 11 (4 with that crowding), and nothing in 14. With O₂ or O₃ as the only co-reactant, all 12 processes of Co, Cu, Ni and W really gave oxides, but it gave the metal in 7. It was off by a mean 122 K (23% of the absolute temperature; +89 K with its sign) in 11 lowest reported temperatures of growth, most of all on the nitrides, against 79 K for guessing their median. In 11 temperatures of decomposition, many only bounds and none on Cu or Ni, it was off by 264 K (51%; +264 K), or 135 K (26%; +84 K) with graphite, against 66 K. Those figures count as 650 °C the 2 that didn't grow below that, and the 7 that didn't decompose (1 with graphite).", "Against the tabulated enthalpies of 26 whole reactions of 12 precursors (halides, carbonyls and RuO₄), for each molecule of precursor, the mean absolute error was 1.57 eV (47% of the mean size) in rev-vdW-DF2, 1.59 (47%) in r²SCAN+rVV10, 1.94 (57%) in optB88-vdW and 1.76 (52%) in RPBE. Every one was too far uphill in every method, so the methods' spread doesn't show this error. VASP repeated three of them in all but RPBE, and was a further 0.05 to 0.36 eV uphill (2% to 13% of the error). In rev-vdW-DF2, 93 differences between them of over 0.3 eV (5.1 on average) were 15% off, and 95% had the right sign. So rev-vdW-DF2 missed our pass mark (0.5 eV and 15%). For 3 that burn two precursors' ligands, the mean absolute error was 5.53 eV (8.9% of the mean size) in rev-vdW-DF2, 4.46 (7.1%) in r²SCAN+rVV10, 5.67 (9.1%) in optB88-vdW and 4.88 (7.8%) in RPBE. So rev-vdW-DF2 missed our pass mark (the same).", "Against 15 barriers of small molecules on Ru, Rh, Ir and NiAl, derived from measurements (three are those of functionals that match molecular beams, one of them RPBE), the mean absolute error was 0.41 eV (46% of the mean size) in rev-vdW-DF2, 0.50 (55%) in r²SCAN+rVV10, 0.35 (39%) in optB88-vdW and 0.16 (18%) in RPBE. On average rev-vdW-DF2 put the 7 from the gas 0.56 eV (77%) too low, the 5 splittings on the surface 0.29 eV (31%) too low and the 3 recombinations 0.28 eV (22%) too high. In rev-vdW-DF2, 29 differences between them of over 0.2 eV (0.87 on average) were 58% off, and 86% had the right sign. So rev-vdW-DF2 missed our pass mark (0.2 eV and 25%, with differences under 50% off and 85% right in sign). RPBE met it. Trends between faces are barely tested. No measured case had a halogen, a precursor or a large ligand, or was on Mo or a silicide.", "Against 9 binding energies of H, O and small molecules on Ru, Rh and Ir, derived from measurements, the mean absolute error was 0.33 eV (29% of the mean size) in rev-vdW-DF2, 0.49 (43%) in r²SCAN+rVV10, 0.33 (29%) in optB88-vdW and 0.29 (25%) in RPBE. In rev-vdW-DF2, all of them were too strong. RPBE's error is mostly that of NH₃ and two alkanes, which it binds too weakly or not at all. In rev-vdW-DF2, 7 differences between them of over 0.2 eV (0.61 on average) were 25% off, and 100% had the right sign. So rev-vdW-DF2 missed our pass mark (0.2 eV and 25%, with differences under 50% off and 85% right in sign). Trends between faces are barely tested. No measured case had a halogen, a precursor or a large ligand, or was on Mo or a compound."], "this_network": {"fragments": 84, "steps": {"with a saddle": 117, "with no saddle on their lowest proposed path": 5, "with an estimated top": 5, "dropped, since a fragment of theirs falls apart by itself": 3, "left out for want of a value": 1}, "layers": 17, "left_out": ["AlCl* + H* → Al* + HCl*"]}, "how_steps_are_given": "Each functional's list is the reaction energy and the barrier (electronic, in eV), and log10 of the rate constant per second at 200, 300 and 400 °C. All are for the bare face, and count from reactants that lie apart, so crowding changes them. A rate is the constant times each reactant's coverage, and a landing's is for one site at its dose's pressure. The bonds and the prefactor are rev-vdW-DF2's, and the prefactor goes with the electronic barrier at 300 °C. The lists of fastest steps rank only scissions, chosen transfers and desorption, and not additions or most other reverse steps, which may be faster.", "cycle": {"simulation": "rev-vdW-DF2's at 300 °C", "outcome": "the cycles deposit an excess of the co-reactant's metal, off the film's composition, with solid C favoured; a dose converts or removes nearly all of the main solid within reach, so the amounts may depend on that assumed depth; the co-reactant by itself, from the clean face, goes on depositing its own metal", "its last cycle's balance for each Ni atom, to two figures, without traces but with side reactions, which an endless supply of gas can make huge": "Ni(tmeda)Cl2(g) + 120 Al(C2H5)3(g) → 0.01 Ni2Al3(s) + 0.97 NiAl3(s) + 110 Al(s) + 0.11 Al(C2H5)2Cl(g) + 0.87 Al(C2H5)Cl2(g) + 0.11 AlCl(g) + 0.95 tmeda(g) + 350 C2H4(g) + 0.27 C2H6(g) + 180 H2(g)", "route": "One closed route along that cycle's net flows, for one unit of NiAl3. Others run beside it, so its net reaction needn't be the balance.", "net": {"reaction": "Ni(tmeda)Cl2(g) + 4 Al(C2H5)3(g) → NiAl3(s) + Al(C2H5)Cl2(g) + tmeda(g) + 11 C2H4(g) + 11/2 H2(g)", "electronic energy, and free energy at 200, 300 and 400 °C with each gas at 1 bar, in eV": {"rev-vdW-DF2": [6.5, -3.62, -5.38, -7.13], "r²SCAN+rVV10": [8.38, -1.74, -3.51, -5.26], "optB88-vdW": [6.78, -3.34, -5.1, -6.85], "RPBE": [5.08, -5.03, -6.8, -8.55]}, "agreement": "The functionals agree on the sign at 300 °C, where they differ by up to 3.29 eV, or 63% of its mean size.", "by_other_methods": {"about": "Enthalpy at 298 K, partly from measurement. The gases and the solid's free atoms are in each method, in Gaussians, with rev-vdW-DF2's vibrations. The atoms condense by their elements' measured enthalpies of sublimation (CRC Handbook, 2000), and a compound forms from its elements in rev-vdW-DF2. It has no spin–orbit coupling, whose lowering of a heavy atom would put deposition further downhill. No rate or simulation uses it. Against the tabulated enthalpies of 12 reductions of gaseous halides and oxides by H₂, the mean absolute error was 0.46 eV (20% of the mean size) in ωB97M-V, 0.55 (23%) in ωB97M(2) and 0.35 (15%) in CCSD(T). So ωB97M-V missed our pass mark (0.5 eV and 15%). On the 26 reactions by which the slabs' methods were checked, the mean absolute error was 0.72 eV (21% of the mean size) in ωB97M-V, 0.85 (25%) in ωB97M(2) and 0.32 (9.4%) in CCSD(T). On the 3 that burn ligands, the mean absolute error was 1.68 eV (2.7% of the mean size) in ωB97M-V, 1.68 (2.7%) in ωB97M(2) and 0.32 (2.1%) in CCSD(T) (on the 1 that gave a value). No scored case had Rh or Ir. The double hybrid ωB97M(2) can break down on Ni and Co complexes: it gives 4.0 eV for Ni(CO)4 → Ni + 4 CO, over twice CCSD(T)'s 1.9. No scored case had Co.", "enthalpy_at_25_°C_eV": {"CCSD(T)": 5.89, "ωB97M-V": 6.52, "ωB97M(2)": 6.71}}}, "doses": [{"dose": "Ni(tmeda)Cl2", "sum": "Ni(tmeda)Cl2(g) + Al(C2H5)* + 3 Al* → NiAl3(s) + Al(C2H5)Cl2(g) + tmeda(g)", "steps": [{"step": "Ni(tmeda)Cl2(g) → Ni(tmeda)Cl2*", "rev-vdW-DF2": [-5.21, 0.0, 3.7, 3.7, 3.6], "r²SCAN+rVV10": [-4.85, 0.0, 3.7, 3.7, 3.6], "optB88-vdW": [-5.31, 0.0, 3.7, 3.7, 3.6], "RPBE": [-3.3, 0.0, 3.7, 3.7, 3.6]}, {"step": "Ni(tmeda)Cl2* + Al* → Ni(tmeda)Cl* + AlCl*", "rev-vdW-DF2": [-0.01, 0.61, 5.9, 7.0, 7.8], "r²SCAN+rVV10": [0.09, 0.74, 4.5, 5.9, 6.9], "optB88-vdW": [-0.02, 0.64, 5.6, 6.8, 7.6], "RPBE": [-0.39, 0.75, 4.4, 5.8, 6.8], "bonds_at_the_saddle": "Ni–Cl 4.22 Å, Cl–Al 2.69 Å", "log10_prefactor": 12.4}, {"step": "Ni(tmeda)Cl* → Ni(tmeda)* + Cl*", "rev-vdW-DF2": [-0.1, 0.17, 10.8, 11.1, 11.3], "r²SCAN+rVV10": [-0.02, 0.23, 10.1, 10.5, 10.8], "optB88-vdW": [-0.11, 0.16, 10.9, 11.2, 11.4], "RPBE": [-0.14, 0.16, 10.9, 11.2, 11.4], "bonds_at_the_saddle": "Ni–Cl 3.17 Å", "log10_prefactor": 12.6}, {"step": "Ni(tmeda)* → Ni* + tmeda*", "rev-vdW-DF2": [0.25, 0.81, 5.4, 6.8, 7.9], "r²SCAN+rVV10": [0.38, 0.92, 4.2, 5.9, 7.0], "optB88-vdW": [0.23, 0.78, 5.8, 7.2, 8.1], "RPBE": [0.28, 0.65, 7.1, 8.2, 9.1], "bonds_at_the_saddle": "Ni–N 2.91 Å", "log10_prefactor": 14.0}, {"step": "tmeda* → tmeda(g)", "rev-vdW-DF2": [1.74, 1.74, 1.8, 4.9, 7.0], "r²SCAN+rVV10": [1.89, 1.89, 0.3, 3.6, 5.9], "optB88-vdW": [1.83, 1.83, 1.0, 4.1, 6.3], "RPBE": [0.17, 0.17, 13.0, 13.1, 13.1], "log10_prefactor": 20.2}, {"step": "AlCl* → Al* + Cl*", "rev-vdW-DF2": [-0.31, 0.47, 7.3, 8.2, 8.8], "r²SCAN+rVV10": [-0.38, 0.57, 6.3, 7.3, 8.1], "optB88-vdW": [-0.29, 0.5, 7.0, 7.9, 8.6], "RPBE": [-0.03, 0.78, 4.0, 5.5, 6.5], "bonds_at_the_saddle": "Al–Cl 3.07 Å", "log10_prefactor": 12.3}, {"step": "Al(C2H5)* + Cl* → Al(C2H5)Cl*", "rev-vdW-DF2": [0.54, 0.65, 5.9, 7.1, 7.9], "r²SCAN+rVV10": [0.6, 0.77, 4.6, 6.0, 7.0], "optB88-vdW": [0.54, 0.63, 6.1, 7.3, 8.1], "RPBE": [0.64, 0.73, 5.1, 6.4, 7.4], "bonds_at_the_saddle": "Al–Cl 2.96 Å", "log10_prefactor": 12.8}, {"step": "Al(C2H5)Cl* + Cl* → Al(C2H5)Cl2*", "rev-vdW-DF2": [-0.02, 0.22, 10.3, 10.7, 11.0], "r²SCAN+rVV10": [-0.03, 0.26, 9.8, 10.3, 10.7], "optB88-vdW": [-0.05, 0.18, 10.7, 11.1, 11.3], "RPBE": [0.03, 0.24, 10.0, 10.5, 10.8], "bonds_at_the_saddle": "Al–Cl 3.24 Å", "log10_prefactor": 12.6}, {"step": "Al(C2H5)Cl2* → Al(C2H5)Cl2(g)", "rev-vdW-DF2": [2.62, 2.62, -9.6, -4.9, -1.6], "r²SCAN+rVV10": [2.79, 2.79, -11.4, -6.4, -2.9], "optB88-vdW": [2.69, 2.69, -10.4, -5.6, -2.2], "RPBE": [1.69, 1.69, 0.3, 3.2, 5.3], "log10_prefactor": 18.1}, {"step": "Ni* → Ni(s)", "reaction_energy_eV": {"rev-vdW-DF2": 0.21, "r²SCAN+rVV10": -0.05, "optB88-vdW": 0.28, "RPBE": 0.38}}, {"step": "1/3 Ni(s) + Al* → 1/3 NiAl3(s)", "times": "3", "reaction_energy_eV": {"rev-vdW-DF2": -0.03, "r²SCAN+rVV10": -0.04, "optB88-vdW": 0.03, "RPBE": -0.04}}]}, {"dose": "Al(C2H5)3", "sum": "4 Al(C2H5)3(g) → Al(C2H5)* + 3 Al* + 11 C2H4(g) + 11/2 H2(g)", "steps": [{"step": "Al(C2H5)3(g) → Al(C2H5)3*", "times": "4", "rev-vdW-DF2": [-1.5, 0.0, 4.9, 4.8, 4.8], "r²SCAN+rVV10": [-1.7, 0.0, 4.9, 4.8, 4.8], "optB88-vdW": [-1.53, 0.0, 4.9, 4.8, 4.8], "RPBE": [-0.19, 0.0, 0.9, 0.8, 0.7]}, {"step": "Al(C2H5)3* → Al(C2H5)2* + C2H5*", "times": "4", "note": "Its lowest proposed path had no saddle. Any further barrier is the height of a pose on that path over the lowest one. In DFT further bonds parted beyond its top.", "rev-vdW-DF2": [-1.06, 0.0, 13.0, 13.1, 13.1], "r²SCAN+rVV10": [-1.05, 0.0, 13.0, 13.1, 13.1], "optB88-vdW": [-1.06, 0.0, 13.0, 13.1, 13.1], "RPBE": [-1.25, 0.0, 13.0, 13.1, 13.1], "log10_prefactor": 13.1}, {"step": "Al(C2H5)2* → Al(C2H5)* + C2H5*", "times": "4", "rev-vdW-DF2": [-0.82, 0.1, 11.3, 11.5, 11.6], "r²SCAN+rVV10": [-0.79, 0.21, 10.2, 10.6, 10.8], "optB88-vdW": [-0.87, 0.07, 11.6, 11.8, 11.9], "RPBE": [-1.02, 0.09, 11.5, 11.6, 11.7], "bonds_at_the_saddle": "Al–C 2.99 Å", "log10_prefactor": 12.4}, {"step": "Al(C2H5)* → Al* + C2H5*", "times": "3", "rev-vdW-DF2": [-0.29, 0.66, 5.3, 6.5, 7.3], "r²SCAN+rVV10": [-0.33, 0.71, 4.9, 6.1, 7.0], "optB88-vdW": [-0.28, 0.71, 4.9, 6.1, 7.0], "RPBE": [0.02, 1.06, 1.1, 3.0, 4.3], "bonds_at_the_saddle": "Al–C 2.70 Å", "log10_prefactor": 12.4}, {"step": "C2H5* → C2H4* + H*", "times": "11", "rev-vdW-DF2": [-0.39, 1.01, 2.9, 4.5, 5.6], "r²SCAN+rVV10": [-0.39, 1.05, 2.6, 4.2, 5.3], "optB88-vdW": [-0.44, 1.07, 2.3, 4.0, 5.1], "RPBE": [-0.24, 1.19, 1.1, 3.0, 4.3], "bonds_at_the_saddle": "C–H 1.57 Å", "log10_prefactor": 13.4}, {"step": "C2H4* → C2H4(g)", "times": "11", "rev-vdW-DF2": [1.8, 1.8, -2.3, 0.9, 3.2], "r²SCAN+rVV10": [1.92, 1.92, -3.7, -0.2, 2.2], "optB88-vdW": [1.85, 1.85, -2.9, 0.5, 2.8], "RPBE": [1.25, 1.25, 3.5, 5.8, 7.3], "log10_prefactor": 16.7}, {"step": "2 H* → H2*", "times": "11/2", "rev-vdW-DF2": [1.0, 1.2, 0.7, 2.9, 4.5], "r²SCAN+rVV10": [1.13, 1.35, -0.9, 1.6, 3.4], "optB88-vdW": [1.07, 1.28, -0.2, 2.2, 3.9], "RPBE": [0.84, 1.16, 1.1, 3.3, 4.8], "bonds_at_the_saddle": "H–H 0.83 Å", "log10_prefactor": 13.5}, {"step": "H2* → H2(g)", "times": "11/2", "rev-vdW-DF2": [0.04, 0.04, 11.3, 11.2, 11.1], "r²SCAN+rVV10": [0.03, 0.03, 11.4, 11.3, 11.2], "optB88-vdW": [0.05, 0.05, 11.2, 11.1, 11.0], "RPBE": [0.0, 0.0, 11.7, 11.5, 11.4], "log10_prefactor": 11.5}]}]}, "competing_reactions": {"fastest_steps_of_each_reactant_and_ligand": {"Ni(tmeda)Cl2*": [{"step": "Ni(tmeda)Cl2* → Ni(tmeda)Cl* + Cl*", "rev-vdW-DF2": [-0.32, 0.1, 11.6, 11.7, 11.9], "r²SCAN+rVV10": [-0.29, 0.16, 10.9, 11.2, 11.4], "optB88-vdW": [-0.3, 0.09, 11.6, 11.8, 11.9], "RPBE": [-0.42, 0.08, 11.8, 11.9, 12.0], "bonds_at_the_saddle": "Ni–Cl 3.23 Å", "log10_prefactor": 12.6}, {"step": "Ni(tmeda)Cl2* → NiCl2* + tmeda*", "note": "Its lowest proposed path had no saddle. Any further barrier is the height of a pose on that path over the lowest one.", "rev-vdW-DF2": [0.0, 0.34, 10.1, 10.8, 11.3], "r²SCAN+rVV10": [0.08, 0.41, 9.4, 10.2, 10.8], "optB88-vdW": [0.05, 0.31, 10.5, 11.1, 11.5], "RPBE": [-0.03, 0.23, 11.3, 11.8, 12.2], "log10_prefactor": 13.8}, {"step": "Ni(tmeda)Cl2* + Al(C2H5)2* → Ni(tmeda)Cl* + Al(C2H5)2Cl*", "note": "In DFT further bonds parted beyond its top.", "rev-vdW-DF2": [-0.07, 0.3, 8.8, 9.3, 9.7], "r²SCAN+rVV10": [0.0, 0.4, 7.8, 8.5, 9.0], "optB88-vdW": [-0.09, 0.28, 9.0, 9.5, 9.9], "RPBE": [-0.09, 0.52, 6.5, 7.4, 8.1], "bonds_at_the_saddle": "Ni–Cl 3.90 Å, Cl–Al 3.13 Å", "log10_prefactor": 12.0}, {"step": "Ni(tmeda)Cl2* → Ni(tmeda)Cl2(g)", "rev-vdW-DF2": [5.21, 5.21, -37.2, -27.6, -21.0], "r²SCAN+rVV10": [4.85, 4.85, -33.4, -24.5, -18.3], "optB88-vdW": [5.31, 5.31, -38.3, -28.6, -21.8], "RPBE": [3.3, 3.3, -16.9, -10.9, -6.7], "log10_prefactor": 18.1}], "Al(C2H5)3*": [{"step": "Al(C2H5)3* → Al(C2H5)2* + C2H5*", "values": "as above"}, {"step": "Ni(tmeda)Cl2* + Al(C2H5)3* → Ni(tmeda)Cl* + Al(C2H5)3Cl*", "rev-vdW-DF2": [-0.22, 0.75, 5.2, 6.6, 7.5], "r²SCAN+rVV10": [-0.13, 0.93, 3.3, 5.0, 6.2], "optB88-vdW": [-0.29, 0.64, 6.3, 7.5, 8.3], "RPBE": [-0.48, 0.7, 5.7, 7.0, 7.9], "bonds_at_the_saddle": "Ni–Cl 2.72 Å, Cl–Al 3.11 Å", "log10_prefactor": 13.1}, {"step": "Al(C2H5)3* → Al(C2H5)3(g)", "rev-vdW-DF2": [1.5, 1.5, 3.0, 5.6, 7.5], "r²SCAN+rVV10": [1.7, 1.7, 0.9, 3.9, 6.0], "optB88-vdW": [1.53, 1.53, 2.7, 5.4, 7.3], "RPBE": [0.19, 0.19, 13.0, 13.1, 13.1], "log10_prefactor": 18.8}], "tmeda*": [{"step": "tmeda* → tmeda(g)", "values": "as above"}, {"step": "tmeda* → CH3N(CH2)CH2CH2N(CH3)CH3* + H*", "rev-vdW-DF2": [-0.66, 1.21, 2.1, 4.0, 5.4], "r²SCAN+rVV10": [-0.7, 1.26, 1.6, 3.5, 5.0], "optB88-vdW": [-0.74, 1.25, 1.7, 3.7, 5.0], "RPBE": [-0.55, 1.35, 0.7, 2.8, 4.4], "bonds_at_the_saddle": "C–H 1.50 Å", "log10_prefactor": 14.7}, {"step": "tmeda* → CH3N(CH3)CH2CHN(CH3)CH3* + H*", "rev-vdW-DF2": [-0.69, 1.23, 1.5, 3.5, 4.9], "r²SCAN+rVV10": [-0.77, 1.24, 1.3, 3.4, 4.8], "optB88-vdW": [-0.73, 1.3, 0.7, 2.8, 4.3], "RPBE": [-0.51, 1.4, -0.3, 2.0, 3.6], "bonds_at_the_saddle": "C–H 1.52 Å", "log10_prefactor": 14.3}], "C2H5*": [{"step": "C2H5* → C2H4* + H*", "values": "as above"}, {"step": "C2H5* → CH3CH* + H*", "rev-vdW-DF2": [-0.15, 1.28, 0.4, 2.5, 4.0], "r²SCAN+rVV10": [-0.12, 1.34, -0.3, 2.0, 3.5], "optB88-vdW": [-0.2, 1.32, -0.1, 2.1, 3.6], "RPBE": [-0.05, 1.38, -0.7, 1.6, 3.2], "bonds_at_the_saddle": "C–H 1.62 Å", "log10_prefactor": 13.7}, {"step": "C2H5* → CH2* + CH3*", "rev-vdW-DF2": [-0.59, 1.72, -4.5, -1.4, 0.7], "r²SCAN+rVV10": [-0.64, 1.81, -5.5, -2.2, 0.1], "optB88-vdW": [-0.67, 1.72, -4.5, -1.4, 0.7], "RPBE": [-0.54, 1.86, -5.9, -2.6, -0.3], "bonds_at_the_saddle": "C–C 2.16 Å", "log10_prefactor": 13.7}]}, "the_precursor_alone": {"about": "One dose and purge of the precursor on the clean face at 400 °C, in rev-vdW-DF2's simulation.", "gases_given_off_less_taken_up_per_nm2": {"HCl(g)": 28, "Ni(tmeda)Cl2(g)": -23, "tmeda(g)": 15, "CH3N(CH3)CH2CHNCH3(g)": 7.4, "H2(g)": 3.1, "AlCl3(g)": 3.1, "CH3N(CH3)CH2CH2NCH2(g)": 0.76}, "left_on_each_nm2": {"Ni*": 12, "C*": 8.1, "AlCl3*": 3.0, "Cl*": 0.87}, "one_of_its_routes": "Ni(tmeda)Cl2(g) → Ni(s) + 1/2 tmeda(g) + 1/2 CH3N(CH3)CH2CHNCH3(g) + 2 HCl(g) + 1/2 C*", "steps": [{"step": "Ni(tmeda)Cl2(g) → Ni(tmeda)Cl2*", "values": "as above"}, {"step": "Ni(tmeda)Cl2* → Ni(CH3N(CH2)CH2CH2N(CH3)CH3)Cl2* + H*", "times": "1/2", "rev-vdW-DF2": [-0.83, 1.05, 3.6, 5.2, 6.3], "r²SCAN+rVV10": [-0.92, 1.05, 3.5, 5.1, 6.3], "optB88-vdW": [-0.9, 1.11, 2.9, 4.6, 5.9], "RPBE": [-0.69, 1.22, 1.7, 3.6, 5.0], "bonds_at_the_saddle": "C–H 1.48 Å", "log10_prefactor": 14.4}, {"step": "Ni(CH3N(CH2)CH2CH2N(CH3)CH3)Cl2* → NiCl2* + CH3N(CH2)CH2CH2N(CH3)CH3*", "times": "1/2", "rev-vdW-DF2": [0.18, 0.82, 6.8, 8.2, 9.2], "r²SCAN+rVV10": [0.29, 0.93, 5.6, 7.3, 8.4], "optB88-vdW": [0.2, 0.83, 6.7, 8.1, 9.2], "RPBE": [0.11, 0.51, 10.0, 10.9, 11.5], "bonds_at_the_saddle": "Ni–N 3.78 Å", "log10_prefactor": 15.4}, {"step": "Ni(tmeda)Cl2* → NiCl2* + tmeda*", "times": "1/2", "values": "as above"}, {"step": "CH3N(CH2)CH2CH2N(CH3)CH3* → CH3N(CH3)CH2CH2NCH3* + CH2*", "times": "1/2", "rev-vdW-DF2": [-1.1, 1.0, 4.3, 6.0, 7.2], "r²SCAN+rVV10": [-1.17, 0.94, 5.0, 6.6, 7.7], "optB88-vdW": [-1.16, 0.91, 5.2, 6.8, 7.9], "RPBE": [-1.16, 0.97, 4.7, 6.4, 7.5], "bonds_at_the_saddle": "C–N 2.42 Å", "log10_prefactor": 14.8}, {"step": "tmeda* → tmeda(g)", "times": "1/2", "values": "as above"}, {"step": "CH3N(CH3)CH2CH2NCH3* → CH3N(CH3)CH2CHNCH3* + H*", "times": "1/2", "rev-vdW-DF2": [-0.66, 0.88, 5.7, 7.0, 8.0], "r²SCAN+rVV10": [-0.72, 0.95, 4.9, 6.4, 7.4], "optB88-vdW": [-0.74, 0.86, 5.8, 7.2, 8.1], "RPBE": [-0.53, 0.89, 5.5, 6.9, 7.9], "bonds_at_the_saddle": "C–H 1.79 Å", "log10_prefactor": 14.8}, {"step": "CH3N(CH3)CH2CHNCH3* → CH3N(CH3)CH2CHNCH3(g)", "times": "1/2", "rev-vdW-DF2": [3.45, 3.45, -15.4, -9.2, -4.8], "r²SCAN+rVV10": [3.74, 3.74, -18.5, -11.7, -7.0], "optB88-vdW": [3.56, 3.56, -16.5, -10.1, -5.6], "RPBE": [1.77, 1.77, 2.5, 5.6, 7.7], "log10_prefactor": 21.2}, {"step": "NiCl2* → NiCl* + Cl*", "rev-vdW-DF2": [-0.15, 0.16, 10.9, 11.2, 11.5], "r²SCAN+rVV10": [-0.08, 0.22, 10.3, 10.8, 11.0], "optB88-vdW": [-0.17, 0.16, 11.0, 11.3, 11.5], "RPBE": [-0.2, 0.15, 11.1, 11.3, 11.5], "bonds_at_the_saddle": "Ni–Cl 2.92 Å", "log10_prefactor": 12.7}, {"step": "NiCl* → Ni* + Cl*", "rev-vdW-DF2": [-0.03, 0.32, 9.2, 9.8, 10.2], "r²SCAN+rVV10": [0.07, 0.41, 8.3, 9.0, 9.5], "optB88-vdW": [-0.06, 0.31, 9.3, 9.9, 10.3], "RPBE": [-0.04, 0.34, 9.0, 9.6, 10.1], "bonds_at_the_saddle": "Ni–Cl 2.93 Å", "log10_prefactor": 12.6}, {"step": "CH2* → CH* + H*", "times": "1/2", "rev-vdW-DF2": [0.05, 1.64, -2.3, 0.5, 2.5], "r²SCAN+rVV10": [0.01, 1.76, -3.5, -0.5, 1.6], "optB88-vdW": [0.02, 1.67, -2.6, 0.3, 2.3], "RPBE": [0.07, 1.71, -3.0, -0.1, 2.0], "bonds_at_the_saddle": "C–H 1.61 Å", "log10_prefactor": 15.0}, {"step": "CH* → C* + H*", "times": "1/2", "rev-vdW-DF2": [-0.13, 1.45, -1.0, 1.5, 3.3], "r²SCAN+rVV10": [-0.22, 1.47, -1.2, 1.3, 3.1], "optB88-vdW": [-0.16, 1.49, -1.5, 1.1, 2.9], "RPBE": [0.04, 1.63, -3.0, -0.1, 1.9], "bonds_at_the_saddle": "C–H 1.73 Å", "log10_prefactor": 14.2}, {"step": "Cl* + H* → HCl(g)", "times": "2", "note": "No minimum was found for HCl*, whose pieces stand for it.", "rev-vdW-DF2": [2.56, 2.56, -11.8, -7.1, -3.9], "r²SCAN+rVV10": [2.76, 2.76, -13.9, -8.9, -5.4], "optB88-vdW": [2.67, 2.67, -13.0, -8.1, -4.7], "RPBE": [2.1, 2.1, -6.9, -3.1, -0.4], "log10_prefactor": 15.4}, {"step": "Ni* → Ni(s)", "values": "as above"}]}, "by_thermodynamics": {"about": "Each reactant's most favourable overall reaction by itself or with the film, whatever its rate, among the calculated solids and this network's gases, by rev-vdW-DF2's free energy at 300 °C.", "Ni(tmeda)Cl2": {"reaction": "49/6 NiAl(s) + Ni(tmeda)Cl2(g) → 11/6 Ni5Al3(s) + 2/3 AlCl3(s) + 2 AlN(s) + 2 C(s) + 4 CH4(g)", "electronic energy, and free energy at 200, 300 and 400 °C with each gas at 1 bar, in eV": {"rev-vdW-DF2": [-8.1, -10.18, -10.52, -10.87], "r²SCAN+rVV10": [-7.66, -9.73, -10.08, -10.42], "optB88-vdW": [-8.83, -10.91, -11.26, -11.6], "RPBE": [-7.1, -9.17, -9.52, -9.86]}, "agreement": "The functionals agree on the sign at 300 °C, where they differ by up to 1.74 eV, or 17% of its mean size."}, "Al(C2H5)3": {"reaction": "2 NiAl(s) + Al(C2H5)3(g) → Ni2Al3(s) + 9/4 C(s) + 15/4 CH4(g)", "electronic energy, and free energy at 200, 300 and 400 °C with each gas at 1 bar, in eV": {"rev-vdW-DF2": [-2.68, -4.12, -4.39, -4.65], "r²SCAN+rVV10": [-2.75, -4.18, -4.45, -4.71], "optB88-vdW": [-2.64, -4.08, -4.34, -4.6], "RPBE": [-2.52, -3.95, -4.22, -4.48]}, "agreement": "The functionals agree on the sign at 300 °C, where they differ by up to 0.23 eV, or 5% of its mean size."}}, "decomposition_in_the_gas": {"method": "Single points in Gaussian bases in our DFT code, on PBE0-D3(BJ) structures, for the single steps that a search with the learned potential OrbMol-v2 found likeliest. Saddles have transition-state theory's rates, and bonds that break without one a ceiling, from rejoining at every collision. The rates are for 10 Pa of the vapour in 100 Pa of N2, and are forward ones alone, so less is lost where the products rejoin. Surfaces, chains and routes of several steps aren't counted, and can be far faster. Against 5 measured rates of silanes' and aluminium alkyls' eliminations at high pressure, the rates were off by a mean factor of 18.1 in ωB97M-V, 19.8 in PBE0-D3(BJ) and 86.0 in r²SCAN-D4. As free-energy barriers, in ωB97M-V, 8 differences between them of over 0.2 eV (0.68 on average) were 29% off, and 100% had the right sign. So ωB97M-V missed our pass mark (tenfold, with differences under 50% off and 85% right in sign). No transition metal's rate was checked, nor the slowing at low pressure. These rates aren't in the simulation.", "Ni(tmeda)Cl2": {"fastest_at_400_°C": "Ni(tmeda)Cl2 → NiCl2 + tmeda", "doubts": ["Some of these results are doubtful; see the notes after them."], "log10 of a ceiling on the calculated channels' forward rate per second at 200, 300 and 400 °C": {"ωB97M-V": [-6.5, -2.2, 0.9], "PBE0-D3(BJ)": [-5.7, -1.5, 1.4], "r²SCAN-D4": [-5.7, -1.4, 1.5], "ωB97M(2)": [-7.6, -3.0, 0.1], "CCSD(T)": [-9.4, -4.5, -1.1]}, "notes_on_the_results": {"doubts": ["ωB97M-V's energy of Ni(tmeda)Cl2 → NiCl2 + tmeda is 26 kJ/mol below CCSD(T)'s 269 (both electronic), so the main value is unsure."]}}, "Al(C2H5)3": {"fastest_at_400_°C": "Al(C2H5)3 → AlH(C2H5)2 + C2H4", "log10 of the calculated channels' forward rate per second at 200, 300 and 400 °C": {"ωB97M-V": [-1.5, 1.0, 2.8], "PBE0-D3(BJ)": [-0.8, 1.6, 3.3], "r²SCAN-D4": [0.5, 2.6, 4.2], "ωB97M(2)": [-2.0, 0.6, 2.4], "CCSD(T)": [-1.8, 0.8, 2.6]}}}}, "simulated_growth": {"about": "Simulated every 25 °C. Growth is the metal's atoms a nm² in the last cycle, and counts from 0.15. It's unlimited, as in chemical vapour deposition, if it's over 30 or if a dose of the precursor by itself still deposits over a quarter as much after 200 to 1,900 s of it, on the shared steps, which lack any traps or routes that this cycle's add. That deposit may then still be changing, by tenfold or more. What one reactant deposits otherwise is named at about that share, and etching is a net loss of the metal. Such rates assume an endless supply of gas. Self-limited growth needn't be saturated, since the cycle may clear the residues that stop a reactant by itself. A window is where growth is self-limited, the metal's share of the deposit is within 9 at.% of the film's, the precursor doesn't go on depositing with its residues, and no foreign solid is named. One is named only if it's favoured at the end of every dose (in unlimited growth, of the precursor's), among the elements and the incomplete set of compounds, nearly all binary, that were calculated. The face also has to hold over one atom a nm² of each of its foreign elements, even if only in whole ligands, so a solid may be favoured within a window too. Of several, the one that gains most for each of its atoms is named, though another may be more stable. Wherever growth passed those tests as self-limited, up to five cycles were also run with the precursor's dose 100 times as long, and likewise with that of any co-reactant with Al or Zn. The precursor's part of a deposit is its metal, and that co-reactant's is all the rest. Unless that part was then under 4.5 atoms a nm², or under 7.5 times the usual growth, whole runs followed with the dose 10 and 100 times as long, and one that swings gives its mean. A rise from one length to the next is steep if each usual dose's length adds over 0.15 atoms a nm², and over a quarter of the usual growth. Growth doesn't count as self-limited where that part passes 45 atoms a nm² (80 for the precursor on a metal, with a co-reactant of Si or B, or with one of Al or Zn where the precursor alone deposits under 0.15) with or after a steep rise, even if it then levels off. Where the hundredfold dose gave under 45, but over 13.5 and over 22.5 times the usual growth, a dose 1,000 times as long was run too, which counts only if its own rise is steep. All those runs start from the clean face, which a longer dose can poison sooner, so a rise can be missed. The amounts are given up to 400 °C, and not for the further runs. All four functionals put every checked deposition from a halide, a carbonyl or RuO4 too far uphill, by about half of its enthalpy's mean size, so a lack of growth, or etching, may be false even where they agree.", "doubt": "Any metal from the precursor by itself grows at this compound face's rates, though it would soon cover the face, so such growth may be false. As the precursor lands, a ligand already lets go of much of its hold on the metal, so its binding includes that, and its first barriers aren't those of the whole molecule. Whether a search finds such a form is partly chance, and can make similar precursors' binding differ by over 2 eV. The precursor's carbon has no sink in the model's main runs, so any that stays shuts the face, and limits the growth by assumption. A lack of deposition by the precursor alone, or a window's upper end, is therefore no sign that it's stable. In the other limit, if its carbon can also become graphite with no barrier, which may be too easy, the precursor alone first goes on depositing at 350 °C in rev-vdW-DF2. Only bare C atoms and chains become graphite, so any other fragments can jam the face, and delay that by over 100 K. Each functional takes free Ni(tmeda)Cl2 at its own lowest spin, with 0 unpaired electrons in rev-vdW-DF2, but 2 in r²SCAN+rVV10 and 2 in RPBE. On the face they all began from rev-vdW-DF2's spin, so one that favours another may bind it too weakly, by up to several tenths of an eV. Growth counts as self-limited at 200 °C in RPBE, but may not be saturated, since at up to 100 K less the deposit rises steeply with a longer dose. In rev-vdW-DF2 at 300 to 400 °C a dose converts or removes nearly all of the main solid in the one layer within reach, so with a deeper reach it might go on. Near or below the simulated amounts of C*, DFT's layers rebuild the face or react, so their saturation is unsure, and a real face may go on reacting.", "rev-vdW-DF2": {"outcomes": {"50 °C": "no growth of NiAl, with solid C favoured", "75 to 275 °C": "no growth of NiAl, with solid C favoured; the co-reactant by itself, from the clean face, goes on depositing its own metal", "300 to 375 °C": "the cycles deposit an excess of the co-reactant's metal, off the film's composition, with solid C favoured; a dose converts or removes nearly all of the main solid within reach, so the amounts may depend on that assumed depth; the co-reactant by itself, from the clean face, goes on depositing its own metal", "400 to 550 °C": "unlimited growth, off the film's composition, with solid C favoured; a dose converts or removes nearly all of the main solid within reach, so the amounts may depend on that assumed depth; the co-reactant by itself, from the clean face, goes on depositing its own metal", "575 to 625 °C": "unlimited growth, off the film's composition, with solid C favoured; a dose converts or removes nearly all of the main solid within reach, so the amounts may depend on that assumed depth; the co-reactant by itself, from the clean face, goes on depositing its own metal; the precursor by itself deposits more if its residues can form Ni3C (which is unstable to its elements at 300 °C, and so stands for an impure film)", "650 °C": "unlimited growth, off the film's composition, with solid C favoured; a dose converts or removes nearly all of the main solid within reach, so the amounts may depend on that assumed depth; the co-reactant by itself, from the clean face, goes on depositing its own metal"}, "°C": [100, 150, 200, 250, 300, 350, 400], "Ni in a cycle": [0.028, 0, 0, 0.053, 4.5, 14, 31], "Al in a cycle": [0, 0, 0, 0.07, 520, 4200, 12000], "Ni from the precursor alone, with no sink for its carbon": [0, -0.018, 0.011, 0.011, 0, 0, 0], "Ni from the precursor alone, if its residues can form solids, and its carbon graphite, with no barrier": [0, -0.018, 0.011, 0.024, 0.074, 0.17, 8.1], "atoms from Al(C2H5)3 alone, in one dose after a long exposure of the clean face": [5.7, 120, 1200, 1200, 4300, 11000, 21000], "still_changing_in_the_last_cycle": "100 and 225 to 250 °C", "earlier_cycles_that_did_grow_where_the_last_doesn't,_if_ten_or_more": {"125 °C": 17, "250 °C": 40, "275 °C": 25}, "C left in broken ligands by its first dose": [7.3, 8.1, 7.2, 5.2, 2.5, 2.1, 8.2], "at_275_°C_where_the_cycles_give_no_growth": {"most_limiting_step": "CH2* + C* → CH2C*, in the dose and purge of Al(C2H5)3. Its barrier on the bare face is 2.25 eV. Made ten times faster both ways, it raises the growth a few cycles later from 0.00015 to 0.00034, the most of 25 tried that pile up no residue. Over the last 20 of 200 more cycles the mean growth is 0.00012 with that haste, and 6.6e-05 without."}}, "r²SCAN+rVV10": {"°C": [100, 150, 200, 250, 300, 350, 400], "Ni in a cycle": [0, 0, 0.0062, 0.035, 7.3, 8.5], "Al in a cycle": [0, 0.0051, 0, 810, 20000, 74000], "Ni from the precursor alone, with no sink for its carbon": [-0.0068, 0.0095, 0.019, 0, 0.029, 0.019, 0], "Ni from the precursor alone, if its residues can form solids, and its carbon graphite, with no barrier": [-0.0068, 0.0095, 0.019, 0, 0.03, 0.098, 0.58], "atoms from Al(C2H5)3 alone, in one dose after a long exposure of the clean face": [0.73, 24, 380, 3400, 15000, 39000, 88000], "still_changing_in_the_last_cycle": "175 to 250 and 500 °C", "C left in broken ligands by its first dose": [9.8, 9.6, 8.1, 2.6, 2.3, 3.6], "at_225_°C_where_the_cycles_give_no_growth": {"most_limiting_step": "CH2* → CH* + H*, in the dose and purge of Al(C2H5)3. Its barrier on the bare face is 1.76 eV. Made ten times faster both ways, it raises the growth a few cycles later from 0.0051 to 0.01, the most of 33 tried that pile up no residue. Over the last 20 of 200 more cycles the mean growth is 0.011 with that haste, and 0.005 without."}}, "optB88-vdW": {"outcomes": {"50 to 75 °C": "no growth of NiAl, with solid C favoured", "100 to 375 °C": "no growth of NiAl, with solid C favoured; the co-reactant by itself, from the clean face, goes on depositing its own metal", "400 to 525 °C": "the cycles deposit an excess of the co-reactant's metal, off the film's composition, with solid C favoured; a dose converts or removes nearly all of the main solid within reach, so the amounts may depend on that assumed depth; the co-reactant by itself, from the clean face, goes on depositing its own metal", "550 to 600 °C": "the cycles deposit an excess of the co-reactant's metal, off the film's composition, with solid C favoured; a dose converts or removes nearly all of the main solid within reach, so the amounts may depend on that assumed depth; the co-reactant by itself, from the clean face, goes on depositing its own metal; the precursor by itself deposits more if its residues can form Ni3C (which is unstable to its elements at 300 °C, and so stands for an impure film)", "625 to 650 °C": "the cycles deposit an excess of the co-reactant's metal, off the film's composition, with solid C favoured; a dose converts or removes nearly all of the main solid within reach, so the amounts may depend on that assumed depth; the co-reactant by itself, from the clean face, goes on depositing its own metal"}, "°C": [100, 150, 200, 250, 300, 350, 400], "Ni in a cycle": [0.0054, 0, 0, 0.057, 0, 0], "Al in a cycle": [0, 0, 0, 0.063, 0, 0.0066], "Ni from the precursor alone, with no sink for its carbon": [0, -0.019, 0.011, 0.021, 0, 0, 0], "Ni from the precursor alone, if its residues can form solids, and its carbon graphite, with no barrier": [0, -0.019, 0.011, 0.024, 0.072, 0.29, 2.1], "atoms from Al(C2H5)3 alone, in one dose after a long exposure of the clean face": [0.73, 22, 250, 200, 710, 2300, 5100], "still_changing_in_the_last_cycle": "50 and 250 to 275 °C", "earlier_cycles_that_did_grow_where_the_last_doesn't,_if_ten_or_more": {"50 °C": 44, "125 °C": 34, "150 °C": 21, "175 °C": 15, "200 °C": 14, "250 °C": 12, "275 °C": 34, "300 °C": 16}, "C left in broken ligands by its first dose": [7.5, 4.5, 4.2, 3.2, 0.94, 1.1, 2.8], "at_375_°C_where_the_cycles_give_no_growth": {"left_on_each_nm2": {"C*": 9.0, "Al*": 4.3}, "most_limiting_step": "C2H5* → C2H4* + H*, in the dose and purge of Al(C2H5)3. Its barrier on the bare face is 1.07 eV. Made ten times faster both ways, it raises the growth a few cycles later from 0.099 to 18, the most of 22 tried that pile up no residue. Over the last 20 of 200 more cycles the mean growth is 18 with that haste, and 0.097 without."}}, "RPBE": {"outcomes": {"50 °C": "no growth of NiAl", "75 °C": "self-limited growth, off the film's composition", "100 °C": "self-limited growth, off the film's composition, with solid C favoured", "125 °C": "self-limited growth, off the film's composition", "150 to 175 °C": "growth; a dose converts or removes nearly all of the main solid within reach, so the amounts may depend on that assumed depth; the deposit rises steeply with a longer dose of Al(C2H5)3, to several layers", "200 °C": "self-limited growth; a dose converts or removes nearly all of the main solid within reach, so the amounts may depend on that assumed depth", "225 °C": "growth; a dose converts or removes nearly all of the main solid within reach, so the amounts may depend on that assumed depth; the deposit rises steeply with a longer dose of Al(C2H5)3, to several layers", "250 to 275 °C": "growth; a dose converts or removes nearly all of the main solid within reach, so the amounts may depend on that assumed depth; the co-reactant by itself, from the clean face, goes on depositing its own metal", "300 to 325 °C": "growth, with solid C favoured; a dose converts or removes nearly all of the main solid within reach, so the amounts may depend on that assumed depth; the co-reactant by itself, from the clean face, goes on depositing its own metal", "350 to 525 °C": "growth, off the film's composition, with solid C favoured; a dose converts or removes nearly all of the main solid within reach, so the amounts may depend on that assumed depth; the co-reactant by itself, from the clean face, goes on depositing its own metal", "550 to 650 °C": "the cycles deposit an excess of the co-reactant's metal, off the film's composition, with solid C favoured; a dose converts or removes nearly all of the main solid within reach, so the amounts may depend on that assumed depth; the co-reactant by itself, from the clean face, goes on depositing its own metal"}, "°C": [100, 150, 200, 250, 300, 350, 400], "Ni in a cycle": [2.0, 4.9, 16, 17, 17, 18, 21], "Al in a cycle": [0, 4.4, 21, 22, 22, 27, 32], "Ni from the precursor alone, with no sink for its carbon": [0, 0.0077, 0, 0, 0, 0.0055, 0], "Ni from the precursor alone, if its residues can form solids, and its carbon graphite, with no barrier": [0, 0.0077, 0, 0, 0, 0.0055, 0], "atoms from Al(C2H5)3 alone, in one dose after a long exposure of the clean face": [0.1, 0.02, 0.48, 6.7, 12, 14, 17], "atoms a nm² in a cycle with longer doses of Al(C2H5)3": {"125 °C": {"times as long": [1, 100], "Ni": [3.5, 5.3, 17], "Al": [0.54, 5.2, 48]}, "150 °C": {"times as long": [1, 100], "Ni": [4.9, 17, 24], "Al": [4.4, 26, 170]}, "175 °C": {"times as long": [1, 100], "Ni": [12, 24, 28], "Al": [12, 69, 120]}, "225 °C": {"times as long": [1, 100], "Ni": [17, 27, 32], "Al": [23, 70, 240]}}, "C left in broken ligands by its first dose": [0, 0, 0, 0, 0, 0, 0], "at_50_°C_where_the_cycles_give_no_growth": {"left_on_each_nm2": {"Ni*": 12, "C2H5*": 5.2, "H*": 1.1}, "most_limiting_step": "C2H5* → C2H4* + H*, in the dose and purge of Al(C2H5)3. Its barrier on the bare face is 1.19 eV. Made ten times faster both ways, it raises the growth a few cycles later from 0.14 to 0.34, the most of 8 tried that pile up no residue. Over the last 20 of 200 more cycles the mean growth is 0.34 with that haste, and 0.14 without."}}, "rev-vdW-DF2, if every adsorbate crowds every other": {"50 °C": "no growth of NiAl", "75 °C": "no growth of NiAl, with solid C favoured", "100 to 125 °C": "no growth of NiAl", "150 to 175 °C": "no growth of NiAl, with solid C favoured", "200 to 275 °C": "no growth of NiAl, with solid C favoured; the co-reactant by itself, from the clean face, goes on depositing its own metal", "300 °C": "growth, off the film's composition, with solid C favoured; the co-reactant by itself, from the clean face, goes on depositing its own metal", "325 to 350 °C": "growth, off the film's composition, with solid C favoured; a dose converts or removes nearly all of the main solid within reach, so the amounts may depend on that assumed depth; the co-reactant by itself, from the clean face, goes on depositing its own metal", "375 to 450 °C": "the cycles deposit an excess of the co-reactant's metal, off the film's composition, with solid C favoured; a dose converts or removes nearly all of the main solid within reach, so the amounts may depend on that assumed depth; the co-reactant by itself, from the clean face, goes on depositing its own metal", "475 to 500 °C": "unlimited growth, off the film's composition, with solid C favoured; the co-reactant by itself, from the clean face, goes on depositing its own metal", "525 °C": "the cycles deposit an excess of the co-reactant's metal, off the film's composition, with solid C favoured; a dose converts or removes nearly all of the main solid within reach, so the amounts may depend on that assumed depth; the co-reactant by itself, from the clean face, goes on depositing its own metal; the precursor by itself deposits more if its residues can form Ni3C (which is unstable to its elements at 300 °C, and so stands for an impure film)", "550 °C": "unlimited growth, off the film's composition, with solid C favoured; a dose converts or removes nearly all of the main solid within reach, so the amounts may depend on that assumed depth; the co-reactant by itself, from the clean face, goes on depositing its own metal; the precursor by itself deposits more if its residues can form Ni3C (which is unstable to its elements at 300 °C, and so stands for an impure film)", "575 °C": "unlimited growth, off the film's composition, with solid C favoured; a dose converts or removes nearly all of the main solid within reach, so the amounts may depend on that assumed depth; the co-reactant by itself, from the clean face, goes on depositing its own metal", "600 to 650 °C": "unlimited growth, off the film's composition, with solid C favoured; the co-reactant by itself, from the clean face, goes on depositing its own metal; the precursor by itself deposits more if its residues can form Ni3C (which is unstable to its elements at 300 °C, and so stands for an impure film)"}, "rev-vdW-DF2, if a metal atom can join or leave the film with one halogen, as at a kink": {"50 °C": "no growth of NiAl, with solid C favoured", "75 to 275 °C": "no growth of NiAl, with solid C favoured; the co-reactant by itself, from the clean face, goes on depositing its own metal", "300 to 375 °C": "the cycles deposit an excess of the co-reactant's metal, off the film's composition, with solid C favoured; a dose converts or removes nearly all of the main solid within reach, so the amounts may depend on that assumed depth; the co-reactant by itself, from the clean face, goes on depositing its own metal", "400 to 550 °C": "unlimited growth, off the film's composition, with solid C favoured; a dose converts or removes nearly all of the main solid within reach, so the amounts may depend on that assumed depth; the co-reactant by itself, from the clean face, goes on depositing its own metal", "575 to 625 °C": "unlimited growth, off the film's composition, with solid C favoured; a dose converts or removes nearly all of the main solid within reach, so the amounts may depend on that assumed depth; the co-reactant by itself, from the clean face, goes on depositing its own metal; the precursor by itself deposits more if its residues can form Ni3C (which is unstable to its elements at 300 °C, and so stands for an impure film)", "650 °C": "unlimited growth, off the film's composition, with solid C favoured; a dose converts or removes nearly all of the main solid within reach, so the amounts may depend on that assumed depth; the co-reactant by itself, from the clean face, goes on depositing its own metal"}}, "one_simulated_cycle": {"about": "Cycle 100 of rev-vdW-DF2's simulation at 300 °C, on each nm². Only the largest amounts are given.", "doses": [{"dose": "Ni(tmeda)Cl2", "gases_given_off_less_taken_up": {"Ni(tmeda)Cl2(g)": -4.5, "tmeda(g)": 4.2, "Al(C2H5)Cl2(g)": 2.5, "H2(g)": 0.88, "AlCl(g)": 0.47, "CH3N(CH3)CH2CHNCH3(g)": 0.13, "CH3NCH2(g)": 0.081}, "left_after_its_purge": {"Al*": 9.3, "CH2*": 5.3, "C*": 3.5, "AlCl*": 2.2, "Al(C2H5)*": 1.9, "AlCl3*": 0.25}, "change_in_solids": {"Al(s)": -14, "NiAl3(s)": 4.3, "Ni2Al3(s)": 0.074}}, {"dose": "Al(C2H5)3", "gases_given_off_less_taken_up": {"C2H4(g)": 1600, "H2(g)": 780, "Al(C2H5)3(g)": -530, "Al(C2H5)Cl2(g)": 1.3, "C2H6(g)": 1.2, "Al(C2H5)2Cl(g)": 0.44, "C2H2(g)": 0.074}, "left_after_its_purge": {"Al*": 11, "CH2*": 6.0, "Al(C2H5)*": 4.5, "C*": 2.8, "CHCHN*": 0.21}, "change_in_solids": {"Al(s)": 520, "NiAl3(s)": 0.074, "Ni2Al3(s)": -0.028}}]}, "simulated_window_up_to_400_°C": {"rev-vdW-DF2": "none", "r²SCAN+rVV10": "none", "optB88-vdW": "none", "RPBE": "200 °C", "agreement": "The functionals disagree on whether there is one.", "rev-vdW-DF2, if every adsorbate crowds every other": "none", "rev-vdW-DF2, if the steps whose tops weren't found have no barrier": "none", "rev-vdW-DF2, if a metal atom can join or leave the film with one halogen, as at a kink": "none", "what the precursor's own deposition leaves of each window if its carbon can also become graphite with no barrier": {"RPBE": "200 °C"}, "self-limited growth, without the window's other conditions": {"rev-vdW-DF2": "none", "r²SCAN+rVV10": "none", "optB88-vdW": "none", "RPBE": "75 to 125 and 200 °C"}}}